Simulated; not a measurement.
{"formula": "CoIr5", "space_group": "Cmmm", "property": "Bader charges", "method": {"name": "r²SCAN, with Bader's analysis of the density", "program": "our DFT code", "known_error": "In our tests on over 100 crystals, our DFT code's and VASP's mean charges of an element differed by 0.01 e in the median, and by about 0.3 e at most, in perchlorates, where our DFT code's match a calculation with all the electrons."}, "notes": ["Sites are numbered by element in the order of the structure's list, and are given only where an element's atoms differ by 0.05 e or more.", "A Bader charge is not an oxidation state: in a salt it's usually smaller, and in an alloy it also counts how the atoms share the space.", "Our own script averages the atoms' charges, and gives any maximum of the density on a bond between two like atoms of a non-metal or metalloid to those atoms.", "Electrons between the atoms, as in an electride, count as an atom's unless the density has a maximum there.", "The values leave out spin–orbit coupling.", "The remaining notes are on the crystal's structure and ground state.", "r²SCAN puts the magnetic metals Cr, Fe and Co too low in energy beside many of their compounds, so one that has been made can seem unstable, most of all where that element is among its competing phases.", "r²SCAN can give a metal moments that are too large, or that the real one lacks, and can choose the wrong order."], "values": {"mean_charges_e": {"Co": 0.6, "Ir": -0.12}, "charges_of_unlike_sites_e": {"Ir1": -0.19, "Ir2": -0.08, "Ir3": -0.13}, "mean_basin_volumes_Å3": {"Co": 9.4, "Ir": 14.6}}, "structure": {"cell": {"a": 3.813, "b": 11.408, "c": 3.798}, "sites": [["Co", "2a", 0, 0, 0], ["Ir", "2c", 0.5, 0, 0.5], ["Ir", "4i", 0, 0.3322, 0], ["Ir", "4j", 0, 0.1639, 0.5]], "relaxed_in": "r²SCAN", "starting_structure": "a calculated one from the Alexandria database"}, "ground_state": {"method": "r²SCAN", "program": "our DFT code", "energy_above_hull_meV_per_atom": 15, "magnetic_order": "antiferromagnetic"}, "run_times": {"this_property": ["Our DFT code, r²SCAN single point with Bader charges (12 atoms, 540 k-points, spin-polarised): 28 s on 16 vCPUs (AMD EPYC)."]}}